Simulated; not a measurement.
{"formula": "Sr3RuO6", "space_group": "P2_1/c", "property": "band gap", "method": {"name": "HSE06, without phonons or spin–orbit coupling", "program": "dft", "known_error": "In our one test on a magnet of a 4d or 5d metal HSE06's gap was about 2 eV wider than the measured one, and in 44 magnetic insulators of 3d metals it missed by 0.7 eV on average."}, "notes": ["The least direct gap is taken within one spin.", "HSE06's band edges were sought on its k-mesh, at points where the ground state's bands lie at or near their edges, and where its own levels pointed to a narrower gap. So a place that symmetry doesn't fix is usually taken from those bands, and is only rough.", "Coordinates of k are in the reciprocal axes of the conventional cell.", "The remaining notes are on the crystal's structure and ground state.", "Without a U, r²SCAN can turn an insulating oxide or halide with moments into a metal.", "r²SCAN can give a metal moments that are too large, or that the real one lacks, and can choose the wrong order."], "caution": "Some of these results are doubtful; see the notes after them.", "structure": {"cell": {"a": 5.813, "b": 6.035, "c": 10.092, "beta": 124.73}, "sites": [["Sr", "2a", 0, 0, 0], ["Sr", "4e", 0.2643, 0.0551, 0.7475], ["Ru", "2d", 0.5, 0, 0.5], ["O", "4e", 0.1832, 0.0386, 0.2824], ["O", "4e", 0.2809, 0.6779, 0.0491], ["O", "4e", 0.3927, 0.2372, 0.06]], "relaxed_in": "r²SCAN", "starting_structure": "a calculated one from the Open Quantum Materials Database"}, "values": {"band_gap_eV": 1.11, "gap_type": "indirect", "valence_top_at": "near k = (0.5, 0.34, 0)", "conduction_bottom_at": "Γ", "least_direct_gap_eV": 1.31, "least_direct_gap_at": "Γ"}, "ground_state": {"method": "r²SCAN", "program": "dft", "energy_above_hull_meV_per_atom": 25, "band_gap_eV": 0.0, "magnetic_order": "ferromagnetic", "kind_of_order_is_decided_in_this_method": false}, "notes_on_the_results": {"notes": ["Both edges belong to the majority spin.", "HSE06 can hold up moments and open a false gap in a compound of a 4d or 5d metal that is really a metal, as many ruthenates and molybdates are.", "The structure was relaxed as a metal's, since r²SCAN leaves it no gap.", "The remaining notes are on the crystal's structure and ground state.", "The crystal lies 25 meV per atom above another structure of this formula, one built by analogy with a form of Sr₃WO₆, in space group P1.", "The magnetic order is undecided, since the lowest states are too close to rank with confidence.", "The ground state leaves out spin–orbit coupling, which is strong on Ru, and can change or remove the moments, and with them the order and any gap."]}, "run_times": {"this_property": ["HSE06 single point with band energies (20 atoms, 60 k-points, bands at 12 k-points, spin-polarised): 95 s on 16 vCPUs (AMD EPYC)."]}}